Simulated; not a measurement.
{"formula": "CsKPaBr6", "space_group": "P-31c", "property": "effective masses", "method": {"name": "r²SCAN+rVV10 without spin–orbit coupling or phonons, as the bare bands' conductivity masses, averaged over each edge's carriers at 300 K", "program": "The DFT code and BoltzTraP2 26.3.1"}, "notes": ["A carrier's mass is the harmonic mean over directions.", "The distance to the next band is the least at one k-point, among the states within 0.1 eV of the edge.", "A density-of-states mass is that of one band with both spins which would hold as many carriers.", "The moments are held in their order, which a real crystal may have lost at 300 K. Another order, even of nearly the same energy, can halve or double a heavy mass.", "Values are capped at 50 mₑ. A heavier mass is only rough, and the interpolation's noise can make it far too light.", "In reality an actinide's 5f bands are much changed by spin–orbit coupling and by correlation, which are left out, so the figures for any edge that is made of them are only a rough guide.", "The remaining notes are on the crystal's structure and ground state.", "Few compounds of Pa have been made, so a missing competing phase is likelier than usual.", "A partly filled 5f shell has several states in r²SCAN, and a calculation can end in one that is up to 0.1 eV per atom above the lowest, with another gap and another ranking of the magnetic orders.", "r²SCAN puts the filled 5f levels of protactinium too high and the empty ones too low, so the real gap may be much wider than r²SCAN's, as it was by 1.5 to 2 eV in our tests of three dioxides.", "With spin–orbit coupling a gap in r²SCAN+rVV10 is usually too narrow, so it needn't be nearer the real one than the gap without.", "r²SCAN+rVV10 can choose the wrong magnetic order, or give one to a crystal that really has none."], "caution": "Some of these results are doubtful; see the notes after them.", "structure": {"cell": {"a": 8.147, "c": 13.555}, "sites": [["Cs", "2b", 0, 0, 0], ["K", "2c", "1/3", "2/3", 0.25], ["Pa", "2d", "2/3", "1/3", 0.25], ["Br", "12i", 0.0422, 0.3971, 0.6301]], "relaxed_in": "r²SCAN+rVV10", "starting_structure": "a calculated one from the Alexandria database"}, "values": {"electron_mass_mₑ": "over 50", "electron_masses_by_direction_mₑ": {"in the ab plane": "over 50", "along c": "over 50"}, "electron_density_of_states_mass_mₑ": 22, "effective_density_of_conduction_states_at_300_K_per_cm3": 2.6e+21, "conduction_bottom_at": "Γ", "distance_to_the_next_conduction_band_of_its_spin_eV": 0.0, "distance_to_the_conduction_bottom_of_the_other_spin_eV": 0.42, "hole_mass_mₑ": "over 50", "hole_masses_by_direction_mₑ": {"in the ab plane": "over 50", "along c": "over 50"}, "hole_density_of_states_mass_mₑ": 21, "effective_density_of_valence_states_at_300_K_per_cm3": 2.3e+21, "valence_top_at": "Γ", "distance_to_the_next_valence_band_of_its_spin_eV": 0.0, "distance_to_the_valence_top_of_the_other_spin_eV": 2.44}, "ground_state": {"method": "r²SCAN+rVV10", "program": "dft", "energy_above_hull_meV_per_atom": 65, "magnetic_order": "ferromagnetic", "kind_of_order_is_decided_in_this_method": false}, "notes_on_the_results": {"notes": ["Electrons, whose edge lies at Γ: 140 mₑ in the ab plane and 90 along c, with a harmonic mean of 120. Their density-of-states mass, that of one band with both spins which would hold as many carriers as all their valleys do, is 21.8 mₑ. At the edge's own wavevector, the next band of its spin lies 0.02 eV higher. Among the states within 0.1 eV of the edge, that vertical distance falls to zero. The other spin's edge lies about 0.42 eV higher.", "Holes, whose edge lies at Γ: 22000 mₑ in the ab plane and 28000 along c, with a harmonic mean of 24000. Their density-of-states mass, that of one band with both spins which would hold as many carriers as all their valleys do, is 20.5 mₑ. Two bands of one spin meet at the edge, to within 5 meV. The other spin's edge lies about 2.44 eV lower.", "HSE06 puts the conduction bottom at M, so the electrons' masses may differ from these.", "HSE06 puts the valence top at M, so the holes' masses may differ from these.", "The gap of these bands, 1.29 eV, is well under HSE06's, 3.41, so their edges may be other states than the real ones, or have other shapes.", "The interpolation failed our checks on a uniform k-mesh of 75 points, so these masses are from one of 245, with any finer points near the band edges.", "A check of the slopes at some points suggests that the interpolation makes the electrons about 9% too heavy.", "The remaining notes are on the crystal's structure and ground state.", "The ground state's moments on protactinium are the spins alone, without the orbital moments that spin–orbit coupling brings. The real moments on protactinium, and their order, may be quite different, or they may vanish.", "The magnetic order is undecided, since the lowest states are too close to rank with confidence. The spins lie 8.1 Å or more apart and hardly couple, so they would be paramagnetic at all but the lowest temperatures."], "on_the_method": {"known_error": "We have no test on magnets or on bands as narrow as its electrons' and holes', whose masses depend strongly on the functional, and whose real carriers often hop as small polarons."}}, "run_times": {"this_property": ["r²SCAN+rVV10 single point with band energies, 9 runs (18 atoms, 75 k-points, spin-polarised): from 8 s (bands at 3 k-points) to 2.3 min (bands at 320 k-points) on 16 vCPUs, summing to 9.4 min.", "BoltzTraP2, band interpolation and Boltzmann transport, 2 runs (18 atoms, 20 bands): 2 s (15 irreducible k-points) and 5 s (59 irreducible k-points) on 4 vCPUs (AMD EPYC).", "Together these used 2.5 vCPU-hours."]}}